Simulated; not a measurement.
{"formula": "Mn5Ir", "space_group": "Cmmm", "property": "Bader charges", "method": {"name": "r²SCAN, with Bader's analysis of the density", "program": "our DFT code", "known_error": "In our tests on over 100 crystals, our DFT code's and VASP's mean charges of an element differed by 0.01 e in the median, and by about 0.3 e at most, in perchlorates, where our DFT code's match a calculation with all the electrons."}, "notes": ["Sites are numbered by element in the order of the structure's list, and are given only where an element's atoms differ by 0.05 e or more.", "A Bader charge is not an oxidation state: in a salt it's usually smaller, and in an alloy it also counts how the atoms share the space.", "Our own script averages the atoms' charges, and gives any maximum of the density on a bond between two like atoms of a non-metal or metalloid to those atoms.", "Electrons between the atoms, as in an electride, count as an atom's unless the density has a maximum there.", "The values leave out spin–orbit coupling.", "The remaining notes are on the crystal's structure and ground state.", "A non-collinear magnetic order, of which none was calculated, may be lower.", "r²SCAN can give a metal moments that are too large, or that the real one lacks, and can choose the wrong order.", "r²SCAN's large moments on Mn made several metals' volumes over 5% too large in our tests."], "caution": "The crystal's structure or ground state is in some doubt; see the notes after the results.", "values": {"mean_charges_e": {"Mn": 0.32, "Ir": -1.59}, "charges_of_unlike_sites_e": {"Mn1": 0.49, "Mn2": 0.29, "Mn3": 0.26}, "mean_basin_volumes_Å3": {"Mn": 12.7, "Ir": 21.0}}, "structure": {"cell": {"a": 3.823, "b": 11.395, "c": 3.871}, "sites": [["Mn", "2a", 0, 0, 0], ["Mn", "4i", 0, 0.3381, 0], ["Mn", "4j", 0, 0.1643, 0.5], ["Ir", "2c", 0.5, 0, 0.5]], "relaxed_in": "r²SCAN", "starting_structure": "a calculated one from the Alexandria database"}, "ground_state": {"method": "r²SCAN", "program": "our DFT code", "energy_above_hull_meV_per_atom": 12, "magnetic_order": "ferrimagnetic", "kind_of_order_is_decided_in_this_method": false}, "notes_on_the_results": {"notes": ["The remaining notes are on the crystal's structure and ground state.", "The magnetic order is undecided, since the lowest states are too close to rank with confidence."]}, "run_times": {"this_property": ["Our DFT code, r²SCAN single point with Bader charges (6 atoms, 972 k-points, spin-polarised): 53 s on 4 vCPUs (AMD EPYC)."]}}